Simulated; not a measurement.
{"formula": "TlBF4", "space_group": "Pnma", "property": "refractive index and optical absorption", "method": {"name": "r²SCAN by independent particles, moved to HSE06's gap, without excitons, local fields, phonons or spin–orbit coupling", "program": "dft", "known_error": "In our tests on 54 crystals with direct gaps over 1.2 eV, it missed the refractive index measured below the gap by 3% on average, while Abbe numbers were about a quarter too high, and absorption near the edge was often only half the measured."}, "notes": ["If p, d or f levels of Tl form a band edge, spin–orbit coupling mixes them, which can brighten a weak or forbidden transition, though not one that parity forbids, and can shrink the spread between polarisations.", "The onsets share the error of HSE06's gap. In our tests on ten halides of Tl or Pb, HSE06 without spin–orbit coupling missed the measured gap by 0.3 eV on average, either way.", "In our tests on five halides of Tl or Pb, HSE06's gap with the coupling was 0.4 to 1.0 eV narrower than the measured one.", "Coordinates of k are in the reciprocal axes of the conventional cell.", "The remaining notes are on the crystal's structure and ground state.", "Without spin–orbit coupling, the gap in r²SCAN of a halide of Tl or Pb is typically about 10% too narrow.", "With spin–orbit coupling a gap in r²SCAN is usually too narrow, so it needn't be nearer the real one than the gap without."], "caution": "Some of these results are doubtful; see the notes after them.", "structure": {"cell": {"a": 9.136, "b": 5.56, "c": 7.265}, "sites": [["Tl", "4c", 0.1839, 0.25, 0.1653], ["B", "4c", 0.0655, 0.25, 0.6914], ["F", "4c", 0.1807, 0.25, 0.5641], ["F", "4c", 0.4305, 0.25, 0.8968], ["F", "8d", 0.0778, 0.0444, 0.8044]], "relaxed_in": "r²SCAN", "starting_structure": "a measured one from the Crystallography Open Database"}, "values": {"refractive_index_at_long_wavelengths": 1.56, "electronic_permittivity": 2.44, "refractive_index_at_589_nm": 1.58, "birefringence_at_long_wavelengths": 0.003, "birefringence_at_589_nm": 0.003, "abbe_number": 49, "onset_of_direct_absorption_at_1_per_μm_eV": 6.97, "onset_above_band_gap_eV": 0.11, "onset_of_direct_absorption_at_10_per_μm_eV": 7.12, "direct_absorption_at_589_nm_per_μm": 0, "efficiency_of_an_ideal_solar_cell_0.5_μm_thick_by_direct_absorption_percent": 0.0}, "ground_state": {"method": "r²SCAN", "program": "dft", "energy_above_hull_meV_per_atom": 0, "magnetic_order": "none"}, "notes_on_the_results": {"notes": ["Every transition is moved up by 0.70 eV, which makes the least direct gap 6.94 eV, as in HSE06. The band gap in HSE06 is 6.86 eV, and without phonons nothing is absorbed between the two.", "The transition across r²SCAN's least direct gap, at the zone-boundary point k = (0, 0.5, 0.5), is weak: its Kane energy 2|p|²/m is 0.06 eV, as a mean over polarisations (0.17 along a, 0.00 along b and 0.00 along c). Several states lie at each end, and the Kane energy is summed over those at one end. The first transition at that point whose mean Kane energy is 1 eV or more lies 0.05 eV higher.", "Some polarisation reaches 1 per μm at 6.96 eV, and at 7.08 eV all of them do, a spread of 0.12 eV. By axis, it is first reached at 7.08 eV along a, 6.96 eV along b and 6.97 eV along c.", "Up to 14 eV, the mean ε₂, smoothed, has peaks of 3.8 at 7.8 eV and 3.8 at 9.4 eV.", "Spin–orbit coupling, which is left out, narrows the least direct gap by 0.28 eV, and may move the onsets by as much."]}, "run_times": {"this_property": ["HSE06 single point with band energies (24 atoms, 18 k-points, bands at 8 k-points): 22 s on 16 vCPUs (AMD EPYC).", "r²SCAN single point with independent-particle optics, 2 runs (24 atoms, 54 k-points): 22 s (1 k-point for the optics, 52 empty bands) and 9.0 min (82 empty bands) on 4 vCPUs (AMD EPYC).", "Together these used 43 vCPU-minutes."]}}